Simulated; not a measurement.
{"formula": "Sr2Ni3P3", "space_group": "Immm", "property": "optical response and colour of a metal", "method": {"name": "r²SCAN", "program": "dft", "known_error": "In our tests on 21 metals, its reflectance near 633 nm missed the measured one by 4 percentage points in the median, but by 19 to 28 in copper, TiN and AuAl₂, and in an earlier test by 38 in VN."}, "notes": ["The spectrum is that of independent particles, without local fields or spin–orbit coupling. The free electrons' damping isn't calculated, but taken as 0.1 eV. The transitions between bands are smeared by 0.1 eV, and their lifetimes, which would smooth peaks and dips, are left out.", "A reflectance is a flat surface's at normal incidence, and the colour is that of its mirror reflection in daylight. They and ε are means over polarisations. The film is free-standing and has that mean ε, and the sunlight is AM1.5G. The sphere is far smaller than the wavelength, and a value for a range is a mean over photon energy.", "The lowest plasmon is taken as the first energy at which ε₁ rises through zero with an ε₂ under 2, or under 5 if that zero is sharp. The strongest peak of energy loss can lie far higher. Over 8 eV ε₁ often grazes zero, so the plasmon can be many eV wide, and another zero could have counted. Its energy hasn't been tested against measurement."], "values": {"unscreened_plasma_energy_of_free_electrons_eV": 3.08, "least_unscreened_plasma_energy_over_polarisations_eV": 2.0, "polarisation_of_plasmon_and_onset": "along a", "lowest_plasmon_eV": 15.82, "interband_onset_eV": null, "reflectance_percent": {"450 nm": 40, "550 nm": 47, "633 nm": 45, "650 nm": 46}, "permittivity_at_633_nm": {"ε1": 1.1, "ε2": 13}, "interband_ε2": {"0.5 eV": 41, "0.75 eV": 25, "1 eV": 18, "1.25 eV": 18, "1.5 eV": 16, "2 eV": 12, "3 eV": 7.0, "5 eV": 7.2}, "colour_CIELAB": {"L*": 73, "a*": -5, "b*": 6, "C*": 7}, "sunlight_absorbed_by_an_opaque_piece_percent": 51, "daylight_through_a_10_nm_film_percent": 36, "width_of_hyperbolic_range_eV": 0.0, "absorption_of_a_small_sphere_in_water_um2_per_um3": {"400 to 700 nm": 23, "700 to 1350 nm": 7.9}, "mean_interband_ε2_from_800_to_2500_nm": 22}, "structure": {"cell": {"a": 3.957, "b": 4.103, "c": 33.357}, "sites": [["Sr", "4i", 0, 0, 0.1763], ["Sr", "4j", 0.5, 0, 0.0714], ["Ni", "2a", 0, 0, 0], ["Ni", "2c", 0.5, 0.5, 0], ["Ni", "4j", 0.5, 0, 0.2505], ["Ni", "4j", 0.5, 0, 0.392], ["P", "4i", 0, 0, 0.2825], ["P", "4i", 0, 0, 0.3617], ["P", "4j", 0.5, 0, 0.4612]], "relaxed_in": "r²SCAN", "starting_structure": "a guess, made by putting other elements into another crystal's structure, and relaxing or resizing it with learned potentials"}, "ground_state": {"method": "r²SCAN", "program": "dft", "energy_above_hull_meV_per_atom": 93, "magnetic_order": "none"}, "notes_on_the_results": {"notes": ["The free electrons' plasma energy is 3.08 eV (3.7 along a, 3.3 along b and 2.0 along c). The plasmon is given for light polarised along a, where the crystal conducts best. That polarisation's ε₁ first rises through zero at 1.14 eV, but with an ε₂ of 22 that is too damped to count as a plasmon. The lowest zero that is sharp, or has little loss, is the plasmon at 15.82 eV.", "Up to 8 eV, the mean ε₂ of the transitions between bands has a local peak of 7.7 at 5.2 eV. For light polarised along a, the ε₂ of the transitions between bands is already over 1 at 0.3 eV, the lowest energy that is looked at, so no onset is given. A clear window, in which it stays under 1 just above the plasmon, is looked for only where the plasmon lies under 5 eV.", "At 633 nm, by axis, ε is −0.03 + 11i along a, 5.8 + 10i along b and −2.4 + 16i along c. Depending on the polarisation, it reflects 44% along a, 37% along b and 54% along c, a contrast of 17 points.", "Between 0.5 and 5 eV, a small sphere of it in water absorbs with its most prominent peak at 3.67 eV, where its cross-section for each volume is 39 μm² per μm³ and ε is 1.4 + 5.7i. The sphere's plasmon needs ε₁ near −3.5 and a small ε₂.", "From 5.32 eV to 8 eV, the highest that is looked at, ε₁ is negative for one polarisation and positive for another, and that is the widest of several such stretches. But to count as hyperbolic it has to be larger in size than ε₂ in both, and no such range is 0.05 eV wide. Within that stretch it comes nearest at 6.08 eV, where ε is 1.5 + 5.2i along a, 3.3 + 6.3i along b and −0.98 + 6.4i along c."]}, "run_times": {"this_property": ["r²SCAN single point with independent-particle optics (16 atoms, 256 k-points, 128-point k-mesh for the optics, 223 bands, k·p interpolation between the k-points): 60 s on 16 vCPUs (AMD EPYC)."]}}